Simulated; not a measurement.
{"formula": "KNO3", "space_group": "R3m", "property": "elastic stiffness", "method": {"name": "r²SCAN, from the stresses under strains of about 1% with the atoms relaxed, at 0 K", "program": "dft", "known_error": "In our tests of r²SCAN on semiconductors and insulators without moments, the bulk modulus was typically 6% from the measured one (167 crystals), and the shear modulus 4%, mostly too high (57)."}, "notes": ["The constants are the independent ones, in Voigt's notation, with x along a and y in the plane of a and b.", "The first three moduli are a polycrystal's, as Hill's means of Reuss's and Voigt's bounds, and they give the sound speeds and the Debye temperature. The hydrostatic bulk modulus is a single crystal's, in the limit of zero pressure. The minimum conductivity is Cahill's estimate of what vibrations alone would carry in the same solid fully disordered, at high temperature, and isn't the crystal's.", "An elastically stable crystal can still have unstable vibrations.", "The remaining notes are on the crystal's structure and ground state.", "The gap in r²SCAN is typically 20 to 30% too narrow, by our tests."], "caution": "Some of these results are doubtful; see the notes after them.", "structure": {"cell": {"a": 5.446, "c": 8.827}, "sites": [["K", "3a", 0, 0, 0], ["N", "3a", 0, 0, 0.4362], ["O", "9b", 0.1329, 0.8671, 0.4348]], "relaxed_in": "r²SCAN", "starting_structure": "a measured one from the Crystallography Open Database"}, "values": {"bulk_modulus_GPa": 18.1, "shear_modulus_GPa": 8.8, "young_modulus_GPa": 22.7, "poisson_ratio": 0.29, "elastically_stable": true, "elastic_constants_GPa": {"C11": 49.3, "C12": 16.8, "C13": 12.1, "C33": 14.9, "C44": 7.0, "C14": -5.6}, "density_g_per_cm3": 2.22, "hydrostatic_bulk_modulus_GPa": 14.5, "bulk_modulus_bounds_GPa": [14.5, 21.7], "shear_modulus_bounds_GPa": [6.6, 10.9], "universal_anisotropy_index": 3.7, "bulk_over_shear_modulus": 2.07, "young_moduli_along_x_y_z_GPa": [31.2, 31.2, 10.5], "linear_compressibilities_along_x_y_z_per_TPa": [4.05, 4.05, 60.5], "longitudinal_sound_speed_km_per_s": 3.66, "transverse_sound_speed_km_per_s": 1.99, "mean_sound_speed_km_per_s": 2.22, "debye_temperature_K": 267, "minimum_lattice_thermal_conductivity_W_per_m_K": 0.7}, "measured": ["Measured on KNO3 (Pnma): Poisson's ratio 0.32.", "Measured on KNO3 (Pnma): Young's modulus 18.9 GPa.", "Measured on KNO3 (α, Pnma): density 2.11 g/cm³ (289 K).", "Measured on KNO3 (niter, orthorhombic, Pnma): density 2.1 g/cm³.", "Measured on KNO3 (Pnma): shear modulus 7.17 GPa."], "ground_state": {"method": "r²SCAN", "program": "dft", "energy_above_hull_meV_per_atom": 0, "magnetic_order": "none"}, "notes_on_the_results": {"notes": ["The crystal is so anisotropic that its polycrystal's moduli are only a rough guide."]}, "run_times": {"this_property": ["r²SCAN relaxation in a fixed cell for the elastic constants, 4 runs (5 atoms, 7×7×7 k-mesh): from 21 s (4 steps) to 23 s (5 steps) on 4 vCPUs (AMD EPYC), summing to 88 s."]}}